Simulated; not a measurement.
{"film": "amorphous In–Zn oxide (In:Zn = 1:5)", "defect": "one H in an oxygen vacancy", "method": "Plane-wave PAW DFT in VASP 6.6.1, with the potentials In_d, Ga_d_GW, Zn, O and H, at 450 eV, in a periodic amorphous cell of about 72 metal atoms, made self-consistent at the one k-point (¼, ¼, ¼). Each run begins with a rough one in PBEsol, which in a charged cell gives a BRMIX warning, as it starts from neutral atoms. Every run is a single point at a structure that r²SCAN relaxed in our DFT code, in a cell that a learned potential had quenched. A defect's structure is a minimum from a search about one site. It needn't be the lowest there, nor its charge the stable one. The cell has one defect for about 100 O, and a uniform background cancels any charge. Its O are matched to the perfect film's by the least movement, which also names any vacant site, and a distance from the defect is from the nearest of that site and its H. r²SCAN and LAK are meta-GGAs, and HSE06 is a screened hybrid. A quadrupole coupling, as NMR sees it, is C_Q = eQV_zz/h, where V_zz is the largest principal value in size of the electric field gradient at the nucleus, with the atoms at rest and no spin. η is that tensor's asymmetry, from 0 to 1, and near 1 the sign of C_Q means little. Q is 2.85783 for ²H, −25.58 for ¹⁷O, 772 for ¹¹⁵In, 107 for ⁷¹Ga and 122 for ⁶⁷Zn, in mb (Pyykkö, Mol. Phys. 116, 1328, 2018), the last good to 8%. The cores are frozen, so their polarisation is left out. The atoms described are any H, any hydroxyl's O, the nearest metal to any H on metal and, where electrons are trapped, the nearby metal or pair of metals whose spheres gain most s electrons in r²SCAN. Beside an H, those must also match the metals that hold the electrons in our DFT code. If that leaves no O or no metal, the most changed one is added, which is that within 4 Å whose 1s level the defect moves most, up or down. In, Ga and Zn count as bonded to O within 2.65, 2.35 and 2.5 Å, and to H within 2.45, 2.2 and 2.25, and H to O within 1.3.", "film's_making": "The film is modelled by 6 cubic, periodic and stoichiometric cells of 150 atoms, with no surface and no hydrogen of their own. A learned potential cooled each from a melt, at 30 K/ps from 1,900 to 700 K, at no pressure. Most compositions were cooled more slowly, but those like this one then tend to crystallise. 2 more of this film's cells were dropped for beginning to crystallise. r²SCAN relaxed the cells to zero pressure, though a cube keeps a shear stress of about 1 GPa, and aged them: it put a vacancy (neutral, and +2) or a proton at each O, or a hydride beside each metal atom, relaxed, undid that and relaxed again, and kept any form that was over 0.04 eV lower with no O–O or metal–metal bond. A wider search can still find lower ones. A sputtered or ALD film isn't made so, and its structure may differ.", "known_errors": "Against PySCF's r²SCAN with all electrons in 11 small molecules, the gradients at In, Ga and Zn were on average 10 to 12% too small with the usual potentials, and 2 to 4% with semicore ones, which free the next s and p shells. With either they were about 4% too small at O, and 3% too large at H. In four cells of amorphous InGaZnO₄, semicore potentials raised In's by 10%, Ga's by 9% and Zn's by 4%. No value here is corrected for that. In five defects' cells with the usual potentials, a cutoff of 600 eV or four k-points moved an element's in r²SCAN by under 1% on average. No larger cell was tried, and no second code has repeated a film.", "lab_check": "Against seven measured couplings of Zn, Ga and O in crystalline oxides and hydroxides, r²SCAN's median miss was 20%, which misses our bar of 15%, LAK's 20% and HSE06's 18%. r²SCAN's were 20 to 26% too small at three Ga, 43% at the one Zn, and up to 17% too large at three O. With semicore potentials, which we tried afterwards, its median miss was 18%. We found none at In or H, or in a film.", "series": "Quadrupole couplings: single H atoms in oxygen vacancies in amorphous In–Zn oxide (In:Zn = 1:5)", "cell": {"name": "cell 2, site 79", "atoms_with_no_defect": "In12 Zn60 O78", "side_Å": 12.24, "film's_density_g/cm³": 5.92}, "charge": "−1", "hydrogen_is": "H on metal", "metals_about_the_vacant_site_in_the_perfect_film": "InZn4", "atoms_within_4_Å_of_the_defect_or_described_below,_by_their_numbers_in_this_cell,_xyz_in_Å": "the vacant site: -0.15 -0.85 2.17; H 149: 0.00 0.00 0.00; Zn 63: -0.67 -1.86 3.11; Zn 38: -1.40 -0.28 0.73; Zn 13: 1.40 -0.49 1.65; Zn 53: 0.38 -1.04 -1.40; O 120: -1.33 1.81 0.47; O 94: 2.00 -1.14 -0.08; Zn 59: 0.25 -2.76 0.86; In 2: 0.58 0.28 4.18; O 89: -0.64 0.33 -2.51; Zn 54: -1.12 1.85 -1.52; O 127: 1.43 1.36 2.51; O 80: -0.66 -2.58 -0.80; Zn 70: 0.34 2.48 1.29; O 141: -0.82 -3.64 2.28; O 116: -2.41 -1.42 3.94; O 109: 0.31 -1.69 4.94; O 84: -2.88 -1.46 0.77; Zn 36: 3.01 0.15 -1.28; Zn 42: -2.83 0.47 3.60; O 102: 3.18 -0.77 2.54; O 135: -1.21 1.32 4.55; O 143: 1.79 -0.83 -2.78; O 125: 1.94 -3.61 1.16; O 97: 2.26 1.89 -2.23; Zn 27: -2.69 -3.48 1.64; Zn 60: 3.06 -2.65 2.57; Zn 62: 1.08 0.80 -3.46; O 136: 1.73 3.49 0.37", "about_this_form": ["A wider search in r²SCAN has since found a lower form at this site and charge.", "In r²SCAN this form's highest filled level lies over the conduction edge or within 0.3 eV of it, so in a larger cell the band may take its electrons.", "Its H is bonded as at charge +1, and metals nearby trap the two further electrons. Except in Ga-rich films with no In, such forms nearly always lie over their site's form at +1 in HSE06, even with the Fermi level at the conduction edge."], "nuclei": [{"nucleus": "²H of atom 149", "is": "an H on metal", "neighbours_(and_how_many_O_each_metal_has)": "Zn at 1.60 Å (2 O), Zn at 1.79 Å (4 O), Zn at 2.22 Å (3 O); nearest O at 2.30 and 2.31 Å", "C_Q_MHz": {"r²SCAN": 0.053, "LAK": 0.055, "HSE06": 0.054}, "η": {"r²SCAN": 0.42, "LAK": 0.42, "HSE06": 0.46}}, {"nucleus": "¹⁷O of atom 120", "is": "the most changed O within 4 Å", "neighbours_(and_how_many_O_each_metal_has)": "Zn at 1.98 Å (4 O), Zn at 2.00 Å (4 O), Zn at 2.11 Å (2 O), In at 2.11 Å (5 O); H at 2.30 Å", "from_the_defect_Å": 2.3, "in_the_perfect_film": "Zn at 1.95 Å (3 O), Zn at 1.99 Å (4 O), Zn at 2.02 Å (4 O), In at 2.22 Å (5 O)", "moved_from_there_Å": 0.24, "in_the_perfect_film_in_r²SCAN": {"C_Q_MHz": 2.15, "η": 0.38}, "C_Q_MHz": {"r²SCAN": 2.16, "LAK": 2.09, "HSE06": -2.27}, "η": {"r²SCAN": 0.98, "LAK": 0.9, "HSE06": 0.93}}, {"nucleus": "⁶⁷Zn of atom 38", "is": "a metal with a share of the trapped electrons", "neighbours": "O at 1.90 and 2.11 Å; H at 1.60 Å; nearest metal Zn at 2.88 Å", "from_the_defect_Å": 1.6, "in_the_perfect_film": "O at 1.91, 1.95 and 1.97 Å; nearest metal Zn at 2.94 Å", "moved_from_there_Å": 0.38, "s_electrons_gained_in_r²SCAN": 0.05, "in_the_perfect_film_in_r²SCAN": {"C_Q_MHz": 44.6, "η": 0.38}, "C_Q_MHz": {"r²SCAN": -38.6, "LAK": -39.1, "HSE06": -40.5}, "η": {"r²SCAN": 0.62, "LAK": 0.62, "HSE06": 0.59}}, {"nucleus": "⁶⁷Zn of atom 63", "is": "a metal with a share of the trapped electrons", "neighbours": "O at 1.97, 1.98 and 2.09 Å; nearest metal Zn at 2.59 Å", "from_the_defect_Å": 1.48, "in_the_perfect_film": "O at 1.91, 1.92, 1.99 and 2.12 Å; nearest metal Zn at 2.68 Å", "moved_from_there_Å": 0.65, "s_electrons_gained_in_r²SCAN": 0.05, "in_the_perfect_film_in_r²SCAN": {"C_Q_MHz": 26.1, "η": 0.78}, "C_Q_MHz": {"r²SCAN": 14.4, "LAK": 14.8, "HSE06": 15.0}, "η": {"r²SCAN": 0.29, "LAK": 0.22, "HSE06": 0.23}}], "other_atoms_within_4_Å": {"columns": "the atom (and its neighbours), its distance from the defect in Å, C_Q in MHz in the perfect film in r²SCAN, the same here in r²SCAN, LAK and HSE06, and η here in r²SCAN", "rows": ["Zn 13 (3 O and 1 H, was 4 O) 1.67 -31.2 20.1 20.2 20.4 0.78", "Zn 53 (4 O and 1 H, was 4 O) 1.79 26.0 16.5 16.6 16.7 0.82", "O 94 (InZn3) 2.31 -2.53 2.37 2.28 2.43 0.60", "Zn 59 (3 O, was 4 O) 2.35 -16.5 32.3 32.3 32.8 0.63", "In 2 (4 O, was 5 O) 2.42 161 151 147 162 0.57", "O 89 (Zn4) 2.61 -2.73 -2.87 -2.74 -2.96 0.27", "Zn 54 (4 O) 2.64 -18.8 18.1 18.6 18.6 0.92", "O 127 (InZn3) 2.74 -1.14 1.75 1.64 1.85 0.45", "O 80 (Zn4) 2.78 2.89 3.78 3.62 3.90 0.35", "Zn 70 (4 O) 2.82 -8.2 -9.1 -9.4 -9.6 0.48", "O 141 (Zn4) 2.88 2.41 2.36 2.24 2.45 0.53", "O 116 (Zn4) 2.93 2.98 -2.94 -2.82 -3.00 0.93", "O 109 (InZn3) 2.94 -2.51 -2.90 -2.70 -3.11 0.20", "O 84 (Zn4) 3.13 2.86 2.95 2.81 3.02 0.85", "Zn 36 (5 O) 3.28 14.5 17.1 17.6 17.2 0.56", "Zn 42 (4 O) 3.31 9.0 -10.8 -11.0 -11.2 0.46", "O 102 (Zn4) 3.35 -2.71 -3.03 -2.87 -3.13 0.73", "O 135 (InZn3) 3.39 2.01 2.05 1.96 2.16 0.49", "O 143 (Zn5) 3.41 1.32 -0.93 -0.86 -0.96 0.47", "O 125 (InZn3) 3.61 -3.21 2.70 2.60 2.80 0.72", "O 97 (Zn4) 3.70 -2.01 1.77 1.75 1.82 0.93", "Zn 27 (4 O) 3.70 -18.8 23.1 23.6 23.6 0.76", "Zn 60 (4 O) 3.70 -21.6 -22.1 -22.5 -23.5 0.15", "Zn 62 (4 O) 3.71 -27.5 -27.3 -27.5 -28.8 0.70", "O 136 (Zn4) 3.91 -2.14 -1.99 -1.87 -2.06 0.52"]}, "run_times": ["r²SCAN ground state, with core levels and field gradients, in VASP, 2 runs (150 atoms): 395 to 463 s each on 16 vCPUs (Intel Xeon).", "LAK ground state, with core levels and field gradients, in VASP (150 atoms): 637 s on 16 vCPUs (AMD EPYC).", "HSE06 ground state, with core levels and field gradients, in VASP (150 atoms): 1,747 s on 16 vCPUs (Intel Xeon)."]}